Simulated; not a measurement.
{"formula": "Cu3Nb2O8", "space_group": "P-1", "property": "magnetic ground state among collinear orders", "method": {"name": "r²SCAN", "program": "dft", "known_error": "On insulators without a U in our tests, it told rightly whether a magnet has a net moment or is an antiferromagnet in 124 of 135, missed measured ordered moments by 0.4 μB on average, and gave an order to 9 of 22 that really have none."}, "notes": ["The moments are spins alone, and a site's is that within a sphere whose radius is about 0.4 of its atom's shortest bond.", "A label such as Cu1 counts that element's sites, in the structure's order."], "caution": "Some of these results are doubtful; see the notes after them.", "values": {"magnetic_order": "antiferromagnetic", "kind_of_order_is_decided_in_this_method": true, "net_moment_μB_per_formula_unit": 0.0, "site_moments_μB": {"Cu1": [0.66, -0.66], "Cu2": [0.66, -0.66], "O1": [0.04, -0.04], "O2": [0.16, -0.16], "O3": [0.1, -0.1], "O4": [0.07, -0.07]}, "list_of_orders": [{"order": "the ground state's order (spins opposed in none of the Cu1–Cu2 pairs at 2.91 Å, all of the Cu2–Cu2 pairs at 3.06 Å, all at 3.13 Å and none of the Cu1–Cu2 pairs at 4.53 Å)", "energy_meV_per_magnetic_atom": -10.5}, {"order": "spins opposed in none of the Cu1–Cu2 pairs at 2.91 Å, none of the Cu2–Cu2 pairs at 3.06 Å, all at 3.13 Å and none of the Cu1–Cu2 pairs at 4.53 Å", "energy_meV_per_magnetic_atom": -10.1}, {"order": "spins opposed in none of the Cu1–Cu2 pairs at 2.91 Å, all of the Cu2–Cu2 pairs at 3.06 Å, all at 3.13 Å and all of the Cu1–Cu2 pairs at 4.53 Å", "energy_meV_per_magnetic_atom": -9.8}, {"order": "spins opposed in all of the Cu1–Cu2 pairs at 2.91 Å, none of the Cu2–Cu2 pairs at 3.06 Å, none at 3.13 Å and none of the Cu1–Cu2 pairs at 4.53 Å", "energy_meV_per_magnetic_atom": -5.4}, {"order": "parallel spins", "energy_meV_per_magnetic_atom": 0}]}, "structure": {"cell": {"a": 5.184, "b": 5.468, "c": 6.039, "alpha": 73.09, "beta": 82.62, "gamma": 66.15}, "sites": [["Cu", "1a", 0, 0, 0], ["Cu", "2i", 0.4617, 0.0691, 0.2392], ["Nb", "2i", 0.2203, 0.5419, 0.6535], ["O", "2i", 0.171, 0.3105, 0.4016], ["O", "2i", 0.2385, 0.2022, 0.8987], ["O", "2i", 0.2657, 0.7446, 0.8329], ["O", "2i", 0.3625, 0.738, 0.3693]], "relaxed_in": "r²SCAN", "starting_structure": "a calculated one from the Materials Project"}, "measured": ["The measured magnetic order is antiferromagnetic, in an incommensurate, coplanar helicoidal pattern, at 1.6 K, by neutron diffraction, on a powder (Johnson et al., arXiv:1106.4699, 2011).", "The measured ordered moment of its Cu atoms is 0.89 μB, the larger of two copper sites' moments, at 1.6 K, by neutron diffraction, on a powder (Johnson et al., arXiv:1106.4699, 2011).", "A real order can be non-collinear, or repeat over a longer distance than any of the few arrangements that are calculated.", "An ordered moment that is measured by neutrons includes the orbital part, and in an antiferromagnet is lowered by zero-point fluctuations of the spins, while a calculated one is the spin within a sphere."], "ground_state": {"method": "r²SCAN", "program": "dft", "energy_above_hull_meV_per_atom": 28}, "notes_on_the_results": {"notes": ["By their coarse meshes of k-points, the list's energies can be several meV off.", "Spins are parallel out to 2.91 Å, and opposed in all of the Cu2–Cu2 pairs at 3.06 Å and in all at 3.13 Å.", "This is the lowest state found from 18 collinear starts. The list's distances and energies, per Cu, are from rougher runs with fewer k-points, on the structure relaxed from parallel spins. With the full k-points, and relaxed only where that promised a gain, this state lies 10.5 meV per Cu below parallel spins. The list leaves out further states, from −9.3 up.", "Without a U, the gap in r²SCAN of a compound with moments on an open d shell can be several times too narrow."]}}